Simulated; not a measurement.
{"formula": "Y6SnSb2", "space_group": "P-62m", "property": "Mössbauer parameters", "of": {"nucleus": "121Sb"}, "method": {"name": "r²SCAN+rVV10", "program": "our DFT code", "known_error": "In our tests its isomer shifts missed 16 measured ones by 0.5 mm/s on average, and its quadrupole couplings missed 83 measured ones of various elements, three of them Sb's, by 10% in the median."}, "notes": ["The parameters are for atoms at rest. Velocities are for the γ ray of 37.13 keV. The coupling is eQVzz, for the ground level's tabulated quadrupole moment Q of −543 mb (Stone, IAEA, INDC(NDS)-0833, 2021).", "The hyperfine field rests on the calculated magnetic order, leaves out its orbital and dipolar parts, and isn't given as a value. At Sb in Pd₂MnSb it was 15% too large (Phys. Rev. C 13, OSTI 7362589).", "The isomer shift is against InSb, from the density at the nucleus by a straight line that is fitted to the measured shifts of 16 sites. In our tests that line put InSb itself at +0.47 mm/s, and not at zero. How well it ranks similar crystals hasn't been tested.", "Spin–orbit coupling is left out, which can move the gradients at and beside Sn and Sb. In our tests it moved some heavy elements' by next to nothing, and Bi's in Bi₂Se₃ by over half.", "The gradients are those of the magnetic state, whose order, uneven filling of the orbitals or slight distortion can give a site a gradient or an asymmetry that the structure's symmetry forbids.", "The remaining notes are on the crystal's structure and ground state.", "r²SCAN+rVV10 can give a metal moments that are too large, or that the real one lacks, and can choose the wrong order."], "caution": "The crystal's structure or ground state is in some doubt; see the notes after the results.", "values": {"sites": {"Sb": {"isomer_shift_mm_per_s": 1.84, "quadrupole_coupling_mm_per_s": -0.71, "Vzz_1e21_V_per_m2": 1.62, "asymmetry": 0.75, "Vzz_axis": "along c", "contact_hyperfine_field_T": null}}}, "structure": {"cell": {"a": 8.236, "c": 4.36}, "sites": [["Y", "3f", 0.4065, 0, 0], ["Y", "3g", 0.7439, 0, 0.5], ["Sn", "1a", 0, 0, 0], ["Sb", "2d", "1/3", "2/3", 0.5]], "relaxed_in": "r²SCAN+rVV10", "starting_structure": "a calculated one from the Alexandria database"}, "ground_state": {"method": "r²SCAN+rVV10", "program": "our DFT code", "energy_above_hull_meV_per_atom": 33, "magnetic_order": "ferromagnetic", "kind_of_order_is_decided_in_this_method": false}, "repeats": [{"of": "a Mössbauer calculation", "report": ["Where the record gives no value, any figure that this repeat has for it isn't a value either.", "Mössbauer parameters of ¹²¹Sb, by VASP in r²SCAN+rVV10, for the crystal at rest. Every atom is held where it was in our DFT code's calculation of the quadrupole splitting.", "Sb: quadrupole coupling eQVzz −0.77 mm/s, from Vzz = +1.75 along c and η = 0.72.", "Vzz is in 10²¹ V/m², and the coupling is for Q = −543 mb.", "Spin–orbit coupling is left out, which can move the gradients at and beside Sn and Sb.", "By ABINIT in r²SCAN, with every atom held where it was in our DFT code's calculation, the isomer shift of ¹²¹Sb is +2.03 mm/s at Sb. ABINIT freezes the core electrons, so it has a straight-line calibration of its own, which misses 16 measured sites by 0.62 mm/s on average.", "ABINIT's shift is for our DFT code's structure, and comes from a line of its own, fitted to nearly the same measured crystals. It leaves out the dispersion correction. The number of sites follows from the structure, which the repeat holds, so it isn't checked."]}], "notes_on_the_results": {"notes": ["At Sb the calculation gives a contact hyperfine field of +5.7 T, counted as positive along the crystal's net spin moment.", "By Löwdin's projections, Sb's valence shell holds 1.49 s and 3.92 p electrons, of which the p orbital along the axis of Vzz holds 1.30 electrons, and the two across it 1.31 each on average. These counts move charge from anions to cations, so they compare only between sites with like neighbours, and to about 0.03 electron. In our tests an imbalance of under 0.2 electron followed the gradient poorly. In a few test crystals an s electron was worth about −19 mm/s of shift, and a p electron +1.", "The remaining notes are on the crystal's structure and ground state.", "The magnetic order is undecided, since the lowest states are too close to rank with confidence.", "In its magnetic order, a distortion strains the crystal by up to 0.3% and shifts atoms by up to 0.03 Å, which is averaged out in the structure that is given."]}, "run_times": {"this_property": ["Our DFT code, r²SCAN+rVV10 single point with electric field gradients, 2 runs (9 atoms, spin-polarised): 80 s (792 k-points) and 1.9 min (1,600 k-points) on 16 vCPUs (AMD EPYC).", "Our DFT code, r²SCAN+rVV10 single point (9 atoms, 432 k-points, spin-polarised): 56 s on 16 vCPUs (AMD EPYC).", "Together these used 67 vCPU-minutes."]}}